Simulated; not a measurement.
{"formula": "PtCr2O6", "space_group": "Pnnm", "property": "magnetic moments under pressure", "method": {"name": "r²SCAN+U (U = 1 eV on Cr), from cells of slightly less and more volume with the shape and atoms relaxed, at 0 K", "program": "dft", "known_error": "In our tests of r²SCAN on three strongly magnetic metals, the net moment's fall with pressure was within 12% of the measured one in two of them, but three times too small in YFe₂, and in 29 crystals whose d ln m/d ln V was 1 or more, another meta-GGA found no magnetic order in half, and typically differed by a factor of two in the rest."}, "notes": ["The values leave out spin–orbit coupling.", "The remaining notes are on the crystal's structure and ground state.", "r²SCAN+U can choose the wrong magnetic order, or give one to a crystal that really has none."], "caution": "The crystal's structure or ground state is in some doubt; see the notes after the results.", "structure": {"cell": {"a": 4.461, "b": 5.151, "c": 8.176}, "sites": [["Pt", "2a", 0, 0, 0], ["Cr", "4f", 0, 0.5, 0.1859], ["O", "4g", 0.2011, 0.3438, 0], ["O", "8h", 0.2366, 0.8254, 0.1724]], "relaxed_in": "r²SCAN+U (U = 1 eV on Cr)", "starting_structure": "a calculated one from the Alexandria database"}, "values": {"log_moment_slope_with_log_volume": 0.6, "hydrostatic_bulk_modulus_GPa": 154}, "ground_state": {"method": "r²SCAN+U", "program": "dft", "energy_above_hull_meV_per_atom": 63, "magnetic_order": "ferromagnetic"}, "notes_on_the_results": {"notes": ["With 2% less and more volume (steps of 0.02 in ln V), and the shape and atoms relaxed, in the same magnetic order, the pressure changes by +3.20 and −2.97 GPa, which is a bulk modulus of 154 GPa. Each 1% of volume changes a by 0.74%, b by 0.20% and c by 0.07%.", "The integral of the spin density's size, which is 0.64 μB per atom, changes by −1.19% when squeezed and by +1.23% when stretched, so d ln m/d ln V is 0.60. The net moment doesn't change.", "The remaining notes are on the crystal's structure and ground state.", "The gap depends on the magnetic order: on the k-points of the final runs in r²SCAN+U, an order with opposed spins at +18.1 meV per Cr has a gap of about 0.6 eV, where the given order has none.", "The crystal comes out as a metal with its U, which suits insulators: a U favours moments, and an order of charges or orbitals that would open a gap can be missed."]}, "run_times": {"this_property": ["r²SCAN+U relaxation in a fixed cell, 6 runs (18 atoms, 448 k-points, spin-polarised): from 40 s (2 steps) to 1.9 min (5 steps) on 16 vCPUs (Intel Xeon), summing to 7.8 min."]}}